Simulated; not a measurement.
{"formula": "K2Fe2O(C2O4)2Cl2·4H2O", "space_group": "Fdd2", "property": "band gap", "method": {"name": "HSE06, without phonons or spin–orbit coupling", "program": "dft", "known_error": "In our tests on 44 magnetic insulators of 3d metals, HSE06 missed the measured gap, mostly an edge of absorption, by 0.7 eV on average, and was usually too wide."}, "notes": ["Excitations within a partly filled d shell can absorb light far below this gap.", "Coordinates of k are in the reciprocal axes of the conventional cell.", "The remaining notes are on the crystal's structure and ground state.", "r²SCAN+U+rVV10 can choose the wrong magnetic order, or give one to a crystal that really has none."], "values": {"band_gap_eV": 3.81, "gap_type": "direct", "valence_top_at": "zone-boundary point k = (1, 0, 0)", "conduction_bottom_at": "zone-boundary point k = (1, 0, 0)", "least_direct_gap_eV": 3.81, "sizes_of_the_largest_moments_within_atomic_spheres_μB": {"Fe": 3.79}}, "structure": {"cell": {"a": 15.082, "b": 23.925, "c": 8.35}, "sites": [["K", "16b", 0.0238, 0.0788, 0], ["Fe", "16b", 0.0703, 0.4462, 0.893], ["H", "16b", 0.0233, 0.3027, 0.3624], ["H", "16b", 0.083, 0.2302, 0.1727], ["H", "16b", 0.1182, 0.491, 0.2637], ["H", "16b", 0.0812, 0.3042, 0.5124], ["C", "16b", 0.0458, 0.11, 0.6023], ["C", "16b", 0.059, 0.1383, 0.4389], ["O", "8a", 0, 0, 0.3078], ["O", "16b", 0.0102, 0.4289, 0.108], ["O", "16b", 0.0152, 0.1193, 0.3242], ["O", "16b", 0.0666, 0.3258, 0.4177], ["O", "16b", 0.0918, 0.128, 0.7155], ["O", "16b", 0.1092, 0.4883, 0.3782], ["O", "16b", 0.1131, 0.1783, 0.4334], ["Cl", "16b", 0.0721, 0.2574, 0.7545]], "relaxed_in": "r²SCAN+U+rVV10 (U = 2.5 eV on Fe)", "starting_structure": "a measured one from the Crystallography Open Database"}, "ground_state": {"method": "r²SCAN+U+rVV10", "program": "dft", "energy_above_hull_meV_per_atom": 72, "band_gap_eV": 2.8, "magnetic_order": "antiferromagnetic"}, "notes_on_the_results": {"notes": ["The conduction bands are as low at the zone-boundary point k = (0.5, 0.5, 0.5), to within 0.01 eV."]}, "run_times": {"this_property": ["HSE06 single point with band energies (62 atoms, 12 k-points, bands at 3 k-points, spin-polarised): 3.1 min on 32 vCPUs (Intel Xeon)."]}}